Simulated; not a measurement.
{"formula": "K2BiInBr6", "space_group": "R3", "property": "lattice thermal conductivity", "of": {"temperature_K": 600}, "method": {"name": "the phonons' Boltzmann equation by relaxation times, with three-phonon and isotope scattering, and wave-like tunnelling between branches, on forces from r²SCAN+rVV10", "program": "The DFT code and phono3py 4.13, with our own scripts for the force constants", "known_error": "In our tests near 300 K, some in PBEsol, crystals that were too anharmonic for this method or had imaginary modes came out at 0.3 to 4 times the measured value."}, "notes": ["The crystal is taken as perfectly ordered, and any mixing of its elements on one kind of site, as in a solid solution, would usually lower the conductivity, and greatly if their masses differ widely.", "An element's sites are numbered in the order in which the structure lists them.", "Wavevectors q are in the reciprocal axes of the conventional cell.", "The vibrations are calculated without spin–orbit coupling, which can shift them with such heavy atoms.", "The remaining notes are on the crystal's structure and ground state.", "Without spin–orbit coupling, the gap in r²SCAN+rVV10 of a compound of Pb, Bi or Po can be far wider than the real one, as it is in PbTe and Bi₂Te₃.", "With spin–orbit coupling a gap in r²SCAN+rVV10 is usually too narrow, so it needn't be nearer the real one than the gap without."], "caution": "Some of these results are doubtful; see the notes after them.", "values": {"conductivity_W_per_m_K": null}, "structure": {"cell": {"a": 8.025, "c": 20.259}, "sites": [["K", "3a", 0, 0, 0], ["K", "3a", 0, 0, 0.4886], ["Bi", "3a", 0, 0, 0.6995], ["In", "3a", 0, 0, 0.2068], ["Br", "9b", 0.0086, 0.3946, 0.4423], ["Br", "9b", 0.0653, 0.6941, 0.2791]], "relaxed_in": "r²SCAN+rVV10", "starting_structure": "a calculated one from the Alexandria database"}, "ground_state": {"method": "r²SCAN+rVV10", "program": "dft", "energy_above_hull_meV_per_atom": 71, "magnetic_order": "none"}, "notes_on_the_results": {"notes": ["The conductivity isn't settled, since the fitted force constants give imaginary phonons, among them one of 6i cm⁻¹ at q = (1/2, 0, 1/2) (in the Brillouin zone of R3), with 75% of its kinetic energy on Br (47% on Br2 and 28% on Br1) and 12% on In, which may be the fit's error or a real instability.", "With the imaginary modes simply left out, phono3py gives 0.26 W/(m K) at 600 K, as a mean over directions, with principal values from 0.24 to 0.27. That is by relaxation times and tunnelling, and without four-phonon scattering. It may be far off, and counts as no value. In our test in DFT, five real crystals with modes of up to 110i cm⁻¹ came out at 0.3 to 1.9 times their measured conductivities.", "Its harmonic spectrum, by frozen waves, leaves it unsettled whether any mode is imaginary. The lowest came out at 2i cm⁻¹ at q = (1/2, 0, 1/2)."]}, "run_times": {"this_property": ["Drawing of randomly displaced supercells: 1 s on 4 vCPUs (AMD EPYC).", "r²SCAN+rVV10 single point, 24 runs (30 atoms, 4 k-points): 7 to 11 s each on 4 vCPUs (AMD EPYC), summing to 3.4 min.", "r²SCAN+rVV10 single point, 122 runs: from 4 s (30 atoms, 2×2×2 k-mesh) to 26 s (50 atoms, 4 k-points) on 16 vCPUs, summing to 15 min.", "r²SCAN DFPT permittivity and Born charges with their ground state (10 atoms, 50 k-points, further k-points of its own for the field's response): 17 s on 16 vCPUs (AMD EPYC).", "phono3py, harmonic phonons, after a fit of force constants to given forces (10 atoms, 1,089 q-points): 56 s on 16 vCPUs (AMD EPYC).", "phono3py, phonon Boltzmann transport by relaxation times with three-phonon scattering, after a fit of force constants to given forces (10 atoms, 1,089 q-points): 3.1 min on 16 vCPUs (AMD EPYC).", "Together these used 5.4 vCPU-hours."]}}